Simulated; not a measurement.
{"formula": "Ni4Zn5", "space_group": "I4/mmm", "property": "plasma frequency and Fermi velocity", "method": {"name": "r²SCAN", "program": "The DFT code and BoltzTraP2 26.3.1", "known_error": "In our tests on 28 metals, its plasma frequencies missed the measured ones by 13% in the median and were mostly too high, most of all in the magnets Fe and FeSn, at 1.7 and 2.6 times the measured."}, "notes": ["BoltzTraP2 interpolated the bands from 3272 irreducible k-points. The sums over the Fermi surface are at 300 K, without spin–orbit coupling. The plasma frequency is Drude's, unscreened. All electrons are taken to have one mean free path λ, which isn't calculated. Correlations that make electrons heavier are left out."], "values": {"plasma_frequency_eV": 4.78, "rms_fermi_velocity_1e5_m_per_s": 4.31, "resistivity_times_mean_free_path_1e-16_ohm_m2": 10.4, "lowest_plasma_frequency_eV": 4.41, "highest_plasma_frequency_eV": 5.44, "resistivity_times_mean_free_path_along_best_axis_1e-16_ohm_m2": 7.85, "resistivity_times_mean_free_path_along_worst_axis_1e-16_ohm_m2": 12.4}, "structure": {"cell": {"a": 7.6, "c": 3.697}, "sites": [["Ni", "8i", 0.3363, 0, 0], ["Zn", "2a", 0, 0, 0], ["Zn", "8h", 0.3287, 0.3287, 0]], "relaxed_in": "r²SCAN", "starting_structure": "a calculated one from the Alexandria database"}, "ground_state": {"method": "r²SCAN", "program": "dft", "energy_above_hull_meV_per_atom": 88, "magnetic_order": "none"}, "notes_on_the_results": {"notes": ["The plasma frequency is 4.41 eV in the ab plane and 5.44 along c, with a root mean square of 4.78. On their own k-mesh, these sums have 0.56 states per eV and atom at the Fermi level.", "The resistivity times λ is 12.4 × 10⁻¹⁶ Ω m² in the ab plane and 7.85 along c, with a harmonic mean of 10.4."]}, "run_times": {"this_property": ["r²SCAN single point with band energies (9 atoms, 648 k-points, bands at 78 k-points): 15 s on 4 vCPUs (AMD EPYC).", "r²SCAN single point with band energies, 10 runs (9 atoms, 648 k-points): from 8 s (bands at 210 k-points) to 23 s (bands at 320 k-points) on 16 vCPUs, summing to 2.5 min.", "BoltzTraP2, band interpolation and Boltzmann transport, 4 runs (9 atoms, 7 bands): from 7 s (78 irreducible k-points) to 14 s (1,170 irreducible k-points) on 4 vCPUs (AMD EPYC), summing to 37 s.", "BoltzTraP2, band interpolation and Boltzmann transport (9 atoms, 7 bands, 3,272 irreducible k-points): 68 s on 32 vCPUs (AMD EPYC).", "Together these used 80 vCPU-minutes."]}}